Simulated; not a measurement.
{"series": "Binding of C₂H₃N, to give M(II) with 1 × acetonitrile, at a net charge of +2", "what_changes": "the element M", "about": "These values are gathered from the members' own records, and the series may have further members that aren't given here. A pair of members is compared in the methods that have both. The methods disagree on it if two put it in opposite orders, each by more than any stated margin, and it's otherwise too close to tell if one is within that margin. Signs are counted likewise. A percentage is null where the mean size is within the margin. Agreement between methods doesn't show that they're right.", "quantities": [{"quantity": "log₁₀ K of binding, with 12 outer waters", "methods_and_checks": ["Single points in def2-TZVPD and SMD water, with any CCSD(T) in a local approximation (DLPNO) and near its basis limit, on B3LYP-D4's structures and vibrations of the lowest forms that a learned potential proposed, at 25 °C. Any CCSD(T) has ωB97M-V's outer waters. All methods share their arrangements, which scatter by about 6 kJ/mol a solute, so small differences between members may be chance. Against 553 binding constants that were measured, or follow from measured constants, ωB97M-V's values with 12 outer waters were 2.5 powers of ten off on average (50% of their mean size), with a mean error of +1.8. The other methods' average misses were: PBE0-D3(BJ) 3.3, r²SCAN-D4 2.9, CCSD(T) 2.5 (on 131). Between like-charged cases that differ only in the ion or the ligand, the 2741 changes were off by 67% of their measured mean size, and 92% of the 1754 of a power of ten or more had the right sign. Within one oxidation state, the 2708 changes were off by 67% of their measured mean size, and 92% of the 1736 of a power of ten or more had the right sign. The check of ωB97M-V, whose marks were 2 powers of ten, 50% and 85%, was missed."]}, {"quantity": "log₁₀ K of binding, with no outer waters", "methods_and_checks": ["Single points in def2-TZVPD and SMD water, with any CCSD(T) in a local approximation (DLPNO) and near its basis limit, on B3LYP-D4's structures and vibrations of the lowest forms that a learned potential proposed, at 25 °C. Each species' form was chosen by ωB97M-V, allowing for outer waters, and so needn't be its lowest without them, or in another method. Against 553 binding constants that were measured, or follow from measured constants, ωB97M-V's values with no outer waters were 9.3 powers of ten off on average (185% of their mean size), with a mean error of +9.3. The other methods' average misses were: PBE0-D3(BJ) 10.0, r²SCAN-D4 10.1, LC-ωPBE-D3(BJ) 10.4, CCSD(T) 9.1 (on 188). Between like-charged cases that differ only in the ion or the ligand, the 2741 changes were off by 121% of their measured mean size, and 93% of the 1754 of a power of ten or more had the right sign. Within one oxidation state, the 2708 changes were off by 120% of their measured mean size, and 93% of the 1736 of a power of ten or more had the right sign. The check of ωB97M-V, whose marks were 2 powers of ten, 50% and 85%, was missed."], "members": [{"member": "Co", "note": "[Co(H₂O)₆]²⁺ + C₂H₃N ⇌ [Co(C₂H₃N)(H₂O)₅]²⁺ + H₂O.", "ωB97M-V": -0.5, "PBE0-D3(BJ)": 0.3, "r²SCAN-D4": 0.3, "LC-ωPBE-D3(BJ)": 0.5}, {"member": "Ni", "note": "[Ni(H₂O)₆]²⁺ + C₂H₃N ⇌ [Ni(C₂H₃N)(H₂O)₅]²⁺ + H₂O.", "ωB97M-V": 0.2, "PBE0-D3(BJ)": 0.8, "r²SCAN-D4": 0.9, "LC-ωPBE-D3(BJ)": 1.1}, {"member": "Cu", "note": "[Cu(H₂O)₆]²⁺ + C₂H₃N ⇌ [Cu(C₂H₃N)(H₂O)₅]²⁺ + H₂O.", "ωB97M-V": 0.1, "PBE0-D3(BJ)": 0.8, "r²SCAN-D4": 0.6, "LC-ωPBE-D3(BJ)": 1.3}, {"member": "Zn", "note": "[Zn(H₂O)₆]²⁺ + C₂H₃N ⇌ [Zn(C₂H₃N)(H₂O)₅]²⁺ + H₂O.", "ωB97M-V": -0.6, "PBE0-D3(BJ)": -0.1, "r²SCAN-D4": -0.4, "LC-ωPBE-D3(BJ)": 0.2, "CCSD(T)": -1.0}], "agreement": {"margin": 0.5, "all methods": {"on_each_member's_sign": {"agree": 0, "disagree": 0, "too_close_to_tell": 4}, "on_each_pair's_order": {"agree": 2, "disagree": 0, "too_close_to_tell": 4}}, "PBE0-D3(BJ) against ωB97M-V": {"on_each_member's_sign": {"agree": 0, "disagree": 0, "too_close_to_tell": 4}, "on_each_pair's_order": {"agree": 2, "disagree": 0, "too_close_to_tell": 4}, "mean_difference": 0.65, "mean_absolute_difference_as_percent_of_the_mean_size": null, "mean_absolute_difference_in_changes_between_members_as_percent_of_their_mean_size": null}, "r²SCAN-D4 against ωB97M-V": {"on_each_member's_sign": {"agree": 0, "disagree": 0, "too_close_to_tell": 4}, "on_each_pair's_order": {"agree": 3, "disagree": 0, "too_close_to_tell": 3}, "mean_difference": 0.55, "mean_absolute_difference_as_percent_of_the_mean_size": null, "mean_absolute_difference_in_changes_between_members_as_percent_of_their_mean_size": null}, "LC-ωPBE-D3(BJ) against ωB97M-V": {"on_each_member's_sign": {"agree": 0, "disagree": 0, "too_close_to_tell": 4}, "on_each_pair's_order": {"agree": 4, "disagree": 0, "too_close_to_tell": 2}, "mean_difference": 0.975, "mean_absolute_difference_as_percent_of_the_mean_size": null, "mean_absolute_difference_in_changes_between_members_as_percent_of_their_mean_size": null}}}, {"quantity": "the product's shortest bond from the centre to that ligand, in Å", "methods_and_checks": ["B3LYP-D4 in C-PCM water, with no outer waters. Each species' form was chosen by ωB97M-V, allowing for outer waters, and so needn't be its lowest without them, or in another method."], "members": [{"member": "Co", "note": "In [Co(C₂H₃N)(H₂O)₅]²⁺.", "B3LYP-D4": 2.078}, {"member": "Ni", "note": "In [Ni(C₂H₃N)(H₂O)₅]²⁺.", "B3LYP-D4": 2.032}, {"member": "Cu", "note": "In [Cu(C₂H₃N)(H₂O)₅]²⁺.", "B3LYP-D4": 1.975}, {"member": "Zn", "note": "In [Zn(C₂H₃N)(H₂O)₅]²⁺.", "B3LYP-D4": 2.091}]}]}